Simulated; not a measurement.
{"formula": "K3Ag2HgF9", "space_group": "C2/m", "property": "magnetic ground state among collinear orders", "method": {"name": "r²SCAN", "program": "dft", "known_error": "On oxides and halides that come out as metals without a U in our tests, it told rightly whether a magnet has a net moment or is an antiferromagnet in 25 of 44, and gave moments to 32 of 38 that have no magnetic order. Its competing phases and elements may have used any of our builds. Put on one zero, their energies agreed within 0.13 meV per atom in nine of ten, but about one magnetic run in fifty ended in another state."}, "notes": ["The moments are spins alone, and a site's is that within a sphere whose radius is about 0.4 of its atom's shortest bond.", "A label such as F2 counts that element's sites, in the structure's order.", "The values with spin–orbit coupling rest on a further run, with no atom moved and the spins started along c. All the others leave it out.", "Without a U, r²SCAN can turn an insulating oxide or halide with moments into a metal.", "r²SCAN can give a metal moments that are too large, or that the real one lacks, and can choose the wrong order."], "caution": "Some of these results are doubtful; see the notes after them.", "values": {"magnetic_order": "antiferromagnetic", "kind_of_order_is_decided_in_this_method": true, "net_moment_μB_per_formula_unit": 0.0, "site_moments_μB": {"Ag": [0.38, -0.38], "F2": [0.11, -0.11], "F4": [0.04, -0.04], "F3": [0.05, -0.05]}, "with_spin_orbit": {"sizes_of_spin_moments_μB": {"Ag": 0.37}}, "without_it_on_the_same_k_points": {"sizes_of_spin_moments_μB": {"Ag": 0.38}}, "list_of_orders": [{"order": "parallel spins (0.2 μB on Ag)", "energy_meV_per_magnetic_atom": -3.6}, {"order": "the ground state's order (spins opposed in 1/3 of the Ag–Ag pairs at 4.33 Å and 1/3 at 6.31 Å)", "energy_meV_per_magnetic_atom": -3.4}, {"order": "spins opposed in 1/3 of the Ag–Ag pairs at 4.33 Å and 2/3 at 6.31 Å (0.2 μB on Ag)", "energy_meV_per_magnetic_atom": -1.6}, {"order": "no moments", "energy_meV_per_magnetic_atom": 0}]}, "structure": {"cell": {"a": 10.468, "b": 6.172, "c": 7.701, "beta": 90.06}, "sites": [["K", "2a", 0, 0, 0], ["K", "4i", 0.328, 0, 0.3031], ["Ag", "4i", 0.34, 0, 0.8332], ["Hg", "2c", 0, 0, 0.5], ["F", "2b", 0, 0.5, 0], ["F", "4e", 0.25, 0.25, 0], ["F", "4i", 0.2028, 0, 0.6263], ["F", "8j", 0.0485, 0.243, 0.2979]], "relaxed_in": "r²SCAN", "starting_structure": "a calculated one from the Alexandria database"}, "ground_state": {"method": "r²SCAN", "program": "dft", "energy_above_hull_meV_per_atom": 27}, "notes_on_the_results": {"notes": ["By their coarse meshes of k-points, the list's energies can be several meV off.", "The crystal's relaxation began in space group P-3m1 with 15 atoms in the primitive cell, and didn't keep that symmetry.", "Spins are opposed in all of the Ag–Ag pairs at 4.22 Å and in none at 4.44 Å. The spins form (100) layers 1.9 to 3.4 Å apart, two up and two down. The pairs that F bridges at over 140° are Ag–F–Ag at 4.22 Å (180°), all opposed; and Ag–F–Ag at 4.44 Å (180°), all parallel.", "This is the lowest state found from nine collinear starts. The list's distances and energies, per Ag, are from rougher runs with fewer k-points, on the structure relaxed from parallel spins. With the full k-points, and relaxed only where that promised a gain, this state lies 51 meV per Ag below parallel spins.", "This order ends lower than in the list, after a relaxation that strains the crystal by up to 2.0% and shifts atoms by up to 0.57 Å.", "This order's structure is far from that of the state with which it's compared, and no relaxation from it ended with parallel spins, so their difference needn't be a coupling of the spins."]}}